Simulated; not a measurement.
{"formula": "Pb2OF2", "space_group": "P4_2/nmc", "property": "dielectric response", "method": {"name": "r²SCAN perturbation theory, at 0 K", "program": "dft", "known_error": "In our tests of r²SCAN on salts of Pb or Bi, without spin–orbit coupling, the static permittivity was typically 17% from the measured one and up to 68% (12 crystals), and no electronic permittivity under 10 was compared with a measurement."}, "notes": ["The indices and the reflectance, at normal incidence, hold well below the gap and above the vibrations, and the polarisability is by Clausius and Mossotti's relation. A single permittivity is a mean over directions, and the single index and the reflectance follow from the mean electronic permittivity. The principal indices are listed lowest first, and the birefringence is their spread.", "Tensors have x along a and y in the plane of a and b, and a Born tensor is that of the atom at its site's listed position, with a row for each direction of the field.", "The listed frequencies are harmonic, at Γ and transverse, with each degenerate set given once. Stability away from Γ wasn't calculated.", "The remaining notes are on the crystal's structure and ground state.", "The gap in r²SCAN is typically 20 to 30% too narrow, by our tests.", "With spin–orbit coupling a gap in r²SCAN is usually too narrow, so it needn't be nearer the real one than the gap without."], "caution": "The crystal's structure or ground state is in some doubt; see the notes after the results.", "structure": {"origin_choice": 2, "cell": {"a": 8.199, "c": 5.726}, "sites": [["Pb", "8g", 0.25, 0.0263, 0.0575], ["O", "4d", 0.25, 0.25, 0.3362], ["F", "8f", 0.5387, 0.4613, 0.25]], "relaxed_in": "r²SCAN", "starting_structure": "a measured one from the Crystallography Open Database"}, "values": {"static_permittivity": 20.8, "electronic_permittivity": 3.93, "ionic_permittivity": 16.8, "refractive_index": 1.98, "principal_refractive_indices": [1.968, 1.968, 2.014], "birefringence": 0.046, "reflectance_below_the_gap": 0.109, "electronic_polarisability_Å3_per_formula_unit": 11.4, "static_permittivity_tensor": [[18.8, 0, 0], [0, 18.8, 0], [0, 0, 24.6]], "electronic_permittivity_tensor": [[3.87, 0, 0], [0, 3.87, 0], [0, 0, 4.06]], "born_charges_e": [{"site": "Pb", "mean": 2.91, "tensor": [[2.8, 0, 0], [0, 2.7, 0.03], [0, 0.15, 3.23]]}, {"site": "O", "mean": -2.5, "tensor": [[-2.67, 0, 0], [0, -1.79, 0], [0, 0, -3.03]]}, {"site": "F", "mean": -1.66, "tensor": [[-1.64, -0.37, 0.31], [-0.37, -1.64, 0.31], [0.33, 0.33, -1.72]]}], "infrared_active_frequencies_cm-1": [69, 76, 101, 108, 139, 152, 171, 253, 309, 316, 450], "permittivity_that_each_adds": [1.35, 1.28, 5.01, 2.58, 0.03, 1.73, 2.66, 1.66, 0.0, 0.14, 0.39], "other_optical_frequencies_cm-1": [29, 49, 54, 57, 60, 67, 83, 96, 100, 107, 111, 115, 125, 129, 132, 133, 135, 159, 160, 160, 179, 182, 241, 241, 243, 253, 292, 294, 453, 461, 482], "highest_polar_longitudinal_frequency_cm-1": 494}, "ground_state": {"method": "r²SCAN", "program": "dft", "energy_above_hull_meV_per_atom": 0, "magnetic_order": "none"}, "notes_on_the_results": {"notes": ["Of the 16.8 that the ions add to the mean permittivity, 5.01 comes from the vibration at 101 cm⁻¹ (kinetic energy 80% F and 19% Pb), 2.66 from that at 171 cm⁻¹ (64% F and 34% O) and 2.58 from that at 108 cm⁻¹ (64% F and 34% Pb). The lowest vibration that adds 0.1 or more is at 69 cm⁻¹ (90% Pb), and adds 1.35. The polar vibrations' mean frequency, weighted by what each adds and taken over inverse squares, is 109 cm⁻¹.", "The lowest optical vibration's kinetic energy is 84% Pb and 16% F, and the highest one's 94% O.", "The structure's symmetry forbids piezoelectricity.", "The remaining notes are on the crystal's structure and ground state.", "Learned potentials relaxed some other structures of this formula and put them higher, and DFT didn't calculate them, so one may still be lower."]}, "run_times": {"this_property": ["r²SCAN DFPT Γ-point phonons, permittivity and Born charges with their ground state (20 atoms, 24 k-points, further k-points of its own for the field's response): 42 s on 16 vCPUs (AMD EPYC)."]}}